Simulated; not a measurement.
{"material": "amorphous SiO₂/largely crystalline HfO₂ with an oxide layer of 75% La and 25% Tc", "family": "dipole layers between amorphous silica and largely crystalline hafnia", "design": {"dopant": "La", "codopant": "Tc", "share": 25}, "added_cations_1e14_per_cm2": {"La": 5.44, "Tc": 1.81}, "method": "Learned potentials made this structure. NEP89 quenched the two films, and PET-MAD relaxed them, and then, with every mass set to 25 u, melted the middle of the stack at 5000 K, held it at 3200 K for 4.5 ps, cooled it to 1400 K in 9 ps and then to 100 K, and relaxed it. r²SCAN at 500 eV (PAW, Γ point, dipole correction) then relaxed it for up to 12 steps, towards 0.12 eV/Å. Atoms tagged 0 stayed where the potentials put them, and those tagged 2 moved as one body. The undoped stacks' and crystalline oxides' values were calculated beforehand in the DFT code, with the same PAW files. A threshold shift is the vacuum step of a blank, which is the same stack with a layer of HfO₂, less this stack's. In trials with Tc alone, no chain of bonds joined the silica to the hafnia in 8 of 11 cells. The shift of such a cell is that of two separate faces with the oxide between them, and not of a bonded gate stack.", "check_against_measurements": "This method missed its check: for six elements, differences between mean shifts were 0.32 V off, where 0.25 was allowed and predicting no change gives 0.44. That supports a large change's direction, and not its size. The other quantities are unchecked. No measured shift was compared for Tc.", "limits": "There is no silicon channel, gate metal or fixed charge, and the layer was put at the interface by hand. The potentials have no explicit long-range electrostatics. PET-MAD's energies favour large dipoles more than r²SCAN's do, so it probably exaggerates differences between layers. The slab's free faces can set its gap. The melt's height is fixed by an assumed volume for each oxide, which the added thickness mostly repeats.", "note": "This is one small glass. Its step scatters from glass to glass by 0.6 to 1.2 V, depending on the layer, so only the mean of many is a prediction. A state's shares are as the DFT code divides it among the atoms, and another division would give other shares.", "zero_of_the_shifts": "The blank only adds HfO₂ to HfO₂, which should shift nothing, yet its vacuum step lies 0.26 ± 0.05 V from that of the stack with no layer, for an unknown cause. So the zero of these shifts is unsure by about that much, and those from the blank were mostly more negative than the measured ones.", "threshold_shift_of_all_cells_V": {"mean": -0.511, "standard_error": 0.071, "cells": 113, "mean_from_the_stack_with_no_layer": -0.247}, "left_out_of_the_mean_because": "the gap was under 0.2 eV", "r2SCAN": {"vacuum_step_hafnia_less_silica_eV": -0.389, "slab_gap_eV": 0.054, "highest_filled_state_shares": {"O": 0.95, "Si": 0.0, "Hf": 0.03, "La": 0.02, "Tc": 0.0}, "lowest_empty_state_shares": {"O": 0.47, "Si": 0.0, "Hf": 0.02, "La": 0.01, "Tc": 0.51}, "threshold_shift_V": -1.238, "largest_force_left_eV_per_angstrom": 0.096, "dopants": {"La": {"effective_coordination_number": 4.95, "oxygen_bond_angstrom": 2.409, "share_of_its_oxygens_on_Si": 0.29, "share_of_its_oxygens_on_Hf": 0.64}, "Tc": {"effective_coordination_number": 4.27, "oxygen_bond_angstrom": 1.762, "share_of_its_oxygens_on_Si": 0.11, "share_of_its_oxygens_on_Hf": 0.33}}, "Si_O_Si_bridges": 42, "oxygens_on_one_Si": 12, "O_O_bonds": 0}, "structure_from_the_learned_potentials": {"cell_angstrom": [10.5, 10.5, 30.0], "elements": "O O O Si O Si Si Si O O O O O O Si O Si Si O O O O O O Si O Si O O Si Si Si O Si O O O Si Si O O O O O O O O Si O O O Si O Si O O O O O O Si O Si O Si O Si O Si O Si O O O O O O O Hf O O O O O O Hf Hf Hf O Hf O Hf O O Hf O O O O O O O O O O Hf O O Hf O O O O Hf O Hf Hf O O O O Hf O Hf O O Hf O O O Hf Hf O O Hf Hf Hf Hf O Hf Hf O O Hf La La La O O O O Tc La O O O O O O O O O O Tc O O La La", "tags": "101000111111111001111000110001010101111100111011101011100000001001110000112112112122122211111222121211211222112211112222212112211111212222212221111111111111111111111111", "positions_angstrom": [[5.75, 7.256, 11.716], [4.009, 0.845, 5.781], [0.465, 0.486, 11.85], [4.506, 9.771, 5.896], [3.148, 3.468, 6.248], [2.521, 4.906, 6.845], [3.627, 5.067, 9.768], [9.092, 2.939, 9.313], [4.055, 7.382, 13.606], [10.454, 6.028, 10.445], [6.443, 8.085, 14.297], [0.113, 7.706, 17.269], [2.711, 6.009, 10.703], [9.103, 6.723, 12.481], [6.547, 2.497, 11.245], [4.399, 2.02, 8.141], [7.486, 9.611, 6.087], [3.816, 2.127, 9.715], [6.091, 3.491, 12.405], [5.233, 9.725, 12.472], [7.723, 9.149, 12.018], [7.993, 0.663, 5.946], [10.472, 0.589, 6.33], [8.596, 8.468, 5.673], [6.535, 10.043, 11.452], [7.681, 6.307, 10.237], [9.773, 7.464, 6.229], [3.448, 8.718, 5.185], [9.188, 4.302, 8.358], [5.323, 8.194, 13.094], [3.411, 1.947, 6.843], [9.07, 6.861, 10.846], [0.634, 7.739, 5.339], [1.081, 1.727, 11.023], [2.069, 1.305, 7.502], [9.396, 1.102, 14.729], [3.098, 3.861, 13.948], [6.753, 4.181, 16.434], [1.342, 6.838, 10.862], [7.776, 3.035, 10.269], [2.666, 6.396, 6.137], [0.243, 10.16, 8.726], [9.358, 8.334, 10.2], [3.253, 3.577, 10.159], [2.479, 1.29, 10.212], [9.349, 5.873, 6.156], [6.027, 9.759, 9.899], [0.022, 6.416, 13.293], [1.422, 8.074, 9.812], [8.902, 1.745, 8.224], [5.196, 1.936, 10.492], [9.834, 4.478, 6.87], [5.183, 5.31, 10.144], [1.529, 3.646, 13.657], [10.481, 2.575, 10.128], [1.863, 9.152, 7.025], [10.144, 7.732, 7.806], [6.03, 9.548, 5.314], [9.42, 3.087, 6.064], [0.948, 4.583, 7.018], [9.185, 1.55, 6.624], [3.348, 5.159, 8.202], [6.095, 6.656, 10.242], [7.209, 9.273, 7.65], [2.166, 7.961, 5.91], [7.045, 1.052, 11.818], [0.035, 8.601, 9.129], [1.501, 2.632, 12.351], [1.078, 0.036, 7.386], [4.611, 9.432, 7.493], [5.838, 8.989, 8.448], [5.655, 7.423, 8.836], [3.632, 5.979, 16.49], [6.367, 9.724, 18.25], [1.74, 4.21, 24.763], [6.125, 7.848, 21.034], [8.758, 8.899, 19.7], [4.179, 0.701, 24.813], [9.822, 0.36, 19.282], [0.4, 9.452, 14.422], [1.775, 2.464, 22.806], [0.586, 0.73, 21.097], [1.739, 0.71, 24.759], [6.991, 7.705, 24.764], [10.009, 2.277, 18.739], [5.616, 4.205, 23.29], [0.368, 4.207, 23.288], [8.284, 5.954, 24.388], [0.916, 9.475, 19.114], [7.231, 2.462, 20.758], [0.569, 7.732, 21.189], [1.932, 2.459, 20.727], [7.695, 2.809, 16.566], [4.181, 4.203, 24.814], [5.616, 0.703, 23.291], [9.429, 0.706, 24.815], [9.037, 6.09, 18.741], [1.777, 9.455, 22.805], [7.68, 5.42, 15.974], [9.432, 4.205, 24.813], [5.9, 7.21, 17.891], [0.548, 4.1, 21.142], [9.748, 2.458, 22.998], [3.172, 8.133, 18.195], [8.366, 0.742, 20.589], [8.283, 9.453, 24.389], [9.753, 9.458, 23.0], [4.5, 2.453, 23.0], [10.324, 7.645, 19.288], [3.129, 7.797, 20.82], [7.026, 5.956, 22.804], [9.751, 5.956, 22.994], [6.024, 4.529, 17.859], [0.763, 0.817, 13.855], [4.62, 8.597, 16.241], [10.294, 4.234, 19.179], [8.282, 2.455, 24.39], [4.501, 9.452, 22.997], [7.027, 9.45, 22.807], [6.991, 4.207, 24.76], [1.741, 7.704, 24.757], [6.946, 9.594, 20.57], [1.777, 5.952, 22.801], [6.772, 1.107, 17.371], [5.886, 0.66, 21.227], [4.501, 5.953, 22.997], [0.365, 0.709, 23.29], [6.609, 10.445, 15.573], [8.741, 0.536, 17.517], [5.895, 4.022, 21.081], [2.358, 5.918, 20.818], [2.162, 9.549, 20.748], [9.433, 7.704, 24.81], [10.153, 6.781, 14.798], [0.368, 7.704, 23.285], [5.619, 7.703, 23.29], [3.032, 5.952, 24.386], [3.031, 2.455, 24.389], [4.181, 7.702, 24.814], [9.907, 2.113, 16.479], [3.032, 9.452, 24.388], [7.025, 2.454, 22.807], [6.988, 0.704, 24.76], [9.426, 6.14, 16.594], [4.563, 1.695, 14.621], [8.558, 9.319, 14.122], [1.674, 9.327, 16.325], [1.853, 3.23, 18.9], [10.154, 4.314, 17.021], [0.82, 0.785, 16.792], [0.616, 4.914, 13.261], [6.318, 8.816, 16.505], [4.926, 5.214, 13.537], [4.856, 1.709, 16.834], [4.027, 5.771, 19.259], [1.102, 5.944, 19.276], [1.128, 7.265, 12.416], [6.313, 2.037, 19.054], [2.652, 0.581, 14.542], [0.798, 2.783, 14.815], [3.09, 0.798, 20.357], [7.914, 8.095, 16.476], [5.627, 3.908, 15.291], [4.192, 6.812, 17.847], [3.201, 4.066, 20.983], [8.468, 3.938, 20.183], [4.284, 3.18, 18.73], [6.922, 5.808, 20.087]]}, "structure_after_r2SCAN": {"cell_angstrom": [10.5, 10.5, 30.0], "elements": "O O O Si O Si Si Si O O O O O O Si O Si Si O O O O O O Si O Si O O Si Si Si O Si O O O Si Si O O O O O O O O Si O O O Si O Si O O O O O O Si O Si O Si O Si O Si O Si O O O O O O O Hf O O O O O O Hf Hf Hf O Hf O Hf O O Hf O O O O O O O O O O Hf O O Hf O O O O Hf O Hf Hf O O O O Hf O Hf O O Hf O O O Hf Hf O O Hf Hf Hf Hf O Hf Hf O O Hf La La La O O O O Tc La O O O O O O O O O O Tc O O La La", "tags": "101000111111111001111000110001010101111100111011101011100000001001110000112112112122122211111222121211211222112211112222212112211111212222212221111111111111111111111111", "positions_angstrom": [[5.8, 7.155, 11.588], [4.009, 0.845, 5.781], [0.497, 0.309, 11.641], [4.506, 9.771, 5.896], [3.148, 3.468, 6.248], [2.521, 4.906, 6.845], [3.696, 5.0, 9.739], [9.126, 2.93, 9.298], [4.028, 7.374, 13.422], [10.569, 5.939, 10.209], [6.484, 7.841, 14.066], [0.256, 7.407, 16.912], [2.831, 5.996, 10.656], [9.121, 6.445, 12.242], [6.584, 2.466, 11.206], [4.399, 2.02, 8.141], [7.486, 9.611, 6.087], [3.845, 2.084, 9.696], [6.104, 3.452, 12.354], [5.29, 9.668, 12.414], [7.757, 9.077, 11.879], [7.993, 0.663, 5.946], [10.472, 0.589, 6.33], [8.596, 8.468, 5.673], [6.586, 10.016, 11.391], [7.738, 6.224, 10.02], [9.773, 7.464, 6.229], [3.448, 8.718, 5.185], [9.188, 4.302, 8.358], [5.335, 8.098, 12.898], [3.411, 1.947, 6.843], [9.15, 6.704, 10.63], [0.634, 7.739, 5.339], [1.107, 1.579, 10.87], [2.069, 1.305, 7.502], [9.523, 0.802, 14.432], [3.155, 3.763, 13.727], [6.884, 3.935, 16.128], [1.423, 6.768, 10.714], [7.825, 3.015, 10.272], [2.666, 6.396, 6.137], [0.243, 10.16, 8.726], [9.441, 8.246, 10.188], [3.269, 3.527, 10.151], [2.534, 1.188, 10.104], [9.349, 5.873, 6.156], [6.012, 9.792, 9.865], [0.037, 6.171, 13.056], [1.502, 8.051, 9.727], [8.902, 1.745, 8.224], [5.222, 1.899, 10.48], [9.834, 4.478, 6.87], [5.276, 5.192, 10.023], [1.603, 3.469, 13.463], [10.536, 2.536, 10.056], [1.863, 9.152, 7.025], [10.144, 7.732, 7.806], [6.03, 9.548, 5.314], [9.42, 3.087, 6.064], [0.948, 4.583, 7.018], [9.185, 1.55, 6.624], [3.348, 5.159, 8.202], [6.156, 6.553, 10.126], [7.209, 9.273, 7.65], [2.166, 7.961, 5.91], [7.053, 1.022, 11.812], [0.089, 8.592, 9.11], [1.6, 2.409, 12.211], [1.078, 0.036, 7.386], [4.611, 9.432, 7.493], [5.838, 8.989, 8.448], [5.655, 7.423, 8.836], [3.839, 5.667, 16.082], [6.417, 9.428, 17.626], [1.941, 3.89, 24.394], [6.302, 7.547, 20.679], [8.9, 8.618, 19.3], [4.38, 0.381, 24.444], [9.972, 0.05, 18.928], [0.636, 9.209, 14.115], [1.976, 2.144, 22.437], [0.76, 0.404, 20.717], [1.94, 0.39, 24.39], [7.193, 7.385, 24.395], [10.16, 1.966, 18.346], [5.818, 3.884, 22.921], [0.57, 3.887, 22.918], [8.486, 5.633, 24.018], [1.078, 9.174, 18.716], [7.374, 2.163, 20.392], [0.722, 7.47, 20.812], [2.113, 2.097, 20.362], [7.829, 2.559, 16.182], [4.383, 3.883, 24.445], [5.818, 0.382, 22.922], [9.631, 0.386, 24.446], [9.173, 5.813, 18.404], [1.978, 9.135, 22.436], [7.774, 5.163, 15.593], [9.634, 3.885, 24.444], [6.072, 6.922, 17.525], [0.756, 3.809, 20.769], [9.949, 2.138, 22.628], [3.327, 7.798, 17.85], [8.565, 0.47, 20.255], [8.484, 9.133, 24.02], [9.954, 9.138, 22.631], [4.701, 2.133, 22.631], [10.49, 7.352, 18.922], [3.276, 7.447, 20.423], [7.228, 5.636, 22.435], [9.952, 5.636, 22.625], [6.234, 4.265, 17.583], [0.937, 0.611, 13.642], [4.733, 8.193, 15.867], [10.454, 3.923, 18.841], [8.483, 2.135, 24.021], [4.703, 9.132, 22.628], [7.229, 9.13, 22.438], [7.192, 3.887, 24.391], [1.942, 7.384, 24.388], [7.22, 9.278, 20.391], [1.979, 5.632, 22.432], [6.926, 0.909, 17.002], [6.084, 0.33, 20.849], [4.703, 5.633, 22.628], [0.567, 0.389, 22.921], [6.756, 10.13, 15.182], [8.848, 0.235, 17.172], [6.08, 3.709, 20.725], [2.515, 5.548, 20.441], [2.319, 9.201, 20.374], [9.634, 7.383, 24.441], [10.157, 6.606, 14.527], [0.57, 7.384, 22.916], [5.821, 7.382, 22.921], [3.234, 5.632, 24.017], [3.233, 2.134, 24.02], [4.383, 7.382, 24.445], [10.049, 1.859, 16.172], [3.234, 9.132, 24.019], [7.226, 2.133, 22.438], [7.19, 0.384, 24.391], [9.512, 5.851, 16.305], [4.715, 1.546, 14.148], [8.855, 9.046, 13.863], [1.877, 9.031, 16.028], [1.99, 2.881, 18.524], [10.259, 4.044, 16.685], [0.965, 0.501, 16.362], [0.627, 4.676, 13.025], [6.431, 8.57, 16.027], [4.967, 5.17, 13.518], [5.041, 1.384, 16.407], [4.157, 5.464, 18.847], [1.25, 5.637, 18.903], [1.127, 7.102, 12.27], [6.437, 1.726, 18.679], [2.851, 0.404, 14.22], [0.903, 2.583, 14.617], [3.248, 0.457, 19.945], [8.007, 7.796, 16.085], [5.666, 3.67, 15.094], [4.373, 6.507, 17.466], [3.396, 3.71, 20.534], [8.641, 3.606, 19.808], [4.381, 2.886, 18.275], [7.085, 5.508, 19.751]]}, "run_times": ["melt and quench of 2 cells with the learned potential PET-MAD, 64 runs (168 atoms): 2,134 to 11,784 s each on 4 vCPUs (AMD EPYC, Intel Xeon).", "r²SCAN relaxation, 128 runs (168 atoms): 155 to 1,141 s each on 16 vCPUs (AMD EPYC, Intel Xeon).", "HSE06 single point, 4 runs (168 atoms): 984 to 2,833 s each on 16 vCPUs (AMD EPYC, Intel Xeon)."]}